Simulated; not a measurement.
{"formula": "GeS", "space_group": "P2_1/m", "property": "point defect", "of": {"defect": "S vacancy"}, "method": {"name": "HSE06 supercell at one k-point, with the atoms held where r²SCAN+rVV10 left them after a search in PBEsol, and corrected for its size", "program": "VASP 6.6.1, with our DFT code for the band gap and the permittivities, and pydefect 0.10.1 for the correction", "known_error": "Seven anion vacancies' levels were 0.5 eV from measured ones on average."}, "notes": ["Charges from +2 to −2 were calculated, in a supercell of 48 atoms whose images lie 10.6 Å apart. There, at one mean-value k-point, away from Γ, VASP relaxed 14 defect structures with PBEsol, and then, with r²SCAN+rVV10, the best at each charge that the defect held. A relaxation stops, often at its first step in the second functional, once it is predicted to gain under 4 meV more in the first or 8 meV in the second, and that gain is counted. One that runs out of steps may have up to 50 meV left. The size correction (after Kumagai and Oba) uses a static permittivity of 10 to 40 by axis."], "caution": "Some of these results are doubtful; see the notes after them.", "structure": {"cell": {"a": 4.495, "b": 3.636, "c": 5.639, "beta": 110.66}, "sites": [["Ge", "2e", 0.2421, 0.25, 0.389], ["S", "2e", 0.1326, 0.25, 0.7771]], "relaxed_in": "r²SCAN+rVV10", "starting_structure": "a calculated one from the Alexandria database"}, "values": {"host_band_gap_eV": 0.47, "stable_charges": [0], "further_charges_may_be_stable": true, "transition_levels": []}, "ground_state": {"method": "r²SCAN+rVV10", "program": "our DFT code", "energy_above_hull_meV_per_atom": 50, "magnetic_order": "none"}, "notes_on_the_results": {"notes": ["The perfect crystal gains by a distortion that a defect or a carrier set off in another calculation, so it is probably unstable at 0 K, and these numbers are for the undistorted form.", "VASP then ran HSE06 on five of the defect's structures and on the perfect cell, with the atoms held. Those are the states that were stable in r²SCAN or might become so, and the hybrid hasn't tested any other charge. The valence-band top is the perfect cell's highest level, moved by r²SCAN's step from its k-point to the true top, and the gap of 0.5 eV is HSE06's by our DFT code.", "The defect is neutral at every Fermi level, with no level found in the gap. No positive state was found to be stable in the gap (though the crossing (+2/0) lies only 0.01 eV inside the valence band). No negative state was found to be stable in the gap (though the crossing (0/−1) lies only 0.31 eV inside the conduction band).", "Counting from the valence-band top, the study from r²SCAN+rVV10's energies, in the same gap, has no level in the gap.", "At a charge of 0, its 3 nearest Ge (at first 2.42 Å away) move by up to 0.7 Å inwards.", "The study in r²SCAN has these doubts, which the hybrid hasn't tested. With the Fermi level at the conduction-band bottom, Ge on S's site and a distant vacancy of Ge together cost 0.7 eV less, so there this vacancy may turn into such a pair.", "The remaining notes are on the crystal's structure and ground state.", "Another structure of this formula, a measured one (COD 2107064) in space group Pnma, whose strongest bonds, judged by their lengths, form layers, lies 30 meV per atom below the crystal.", "In r²SCAN+rVV10, a gap as narrow as this crystal's is often half the real one, or less."]}, "run_times": {"this_property": ["Our DFT code, r²SCAN single point, 2 runs (4 atoms): 4 s (96 k-points) and 8 s (420 k-points) on 4 vCPUs (AMD EPYC).", "Our DFT code, r²SCAN single point with band energies, 4 runs (4 atoms, 270 k-points): from 5 s (bands at 20 k-points) to 10 s (bands at 390 k-points) on 4 vCPUs (AMD EPYC), summing to 29 s.", "Our DFT code, HSE06 single point with band energies, 3 runs (4 atoms, 180 k-points): from 54 s (bands at 5 k-points) to 69 s (bands at 10 k-points) on 16 vCPUs (AMD EPYC), summing to 3.0 min.", "Our DFT code, r²SCAN single point with band energies (4 atoms, 200 k-points, bands at 4 k-points): 6 s on 4 vCPUs (AMD EPYC).", "Our DFT code, r²SCAN DFPT Γ-point phonons, permittivity and Born charges with their ground state (4 atoms, 420 k-points, further k-points of its own for the field's response): 32 s on 16 vCPUs (AMD EPYC).", "pydefect, finite-size charge corrections, 18 runs: 2 to 3 s each on 4 vCPUs, summing to 42 s.", "Its runs, timed or not, include those on the perfect crystal, and the semilocal search for the defect's structures."]}}